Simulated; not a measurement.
{"formula": "In4GaSn5", "space_group": "Cmmm", "property": "orbital make-up of the electronic states", "method": {"name": "r²SCAN, with Löwdin's projections of the states", "program": "our DFT code", "known_error": "In our tests on 61 crystals, our DFT code and VASP agreed within 0.05 eV on a centre and 1 point on a share nine times in ten, but another choice of orbitals often changes a share by 10 to 60% of itself, and typically moves a centre by 0.1 eV, or by 0.3 for an early metal's d and 0.7 for a metal's p."}, "notes": ["Our DFT code projects the states on free atoms' orbitals, made orthogonal by Löwdin's method, and our own script averages over energy, so counts and shares are approximate.", "A shell's centre is the mean energy of the middle 80% of its filled states, over all its element's atoms, and its marks are the means around their 10% and 90% points. Its count includes its share of the bonds, so a formally empty shell has one too.", "Energies are from the Fermi level, and states are counted down to −17 eV. A shell may have gaps between its marks, so its centre is a mean and needn't be a level. Weight in a distant band can pull a mark far out, and the centre too.", "Densities of states are of both spins, and are converged to about 5%, except beside narrow peaks and in dips. Those at the Fermi level are averaged over about 0.1 eV, so beside a steep edge they take in its tail.", "The rest of the states lies in shells that aren't named, such as most elements' outer s, or in no orbital, as between the atoms.", "These states are calculated without spin–orbit coupling, which would split In 5p and Sn 5p.", "The remaining notes are on the crystal's structure and ground state.", "r²SCAN puts grey tin, the reference for Sn, about 0.1 eV per atom too far below white tin, the metal (against the real difference in Mehl et al., arXiv:2010.07168). So a metal's formation energy can be about 0.1 eV too high for each Sn atom, as our fit to measured intermetallics also finds, with a wide scatter. That changes its energy above the hull only where elemental Sn is a competing phase."], "values": {"filled_shells": {"In 5s": {"electrons_per_atom": 1.4, "centre_eV": -4.36, "lower_mark_eV": -8.4, "upper_mark_eV": -0.9}, "In 5p": {"electrons_per_atom": 1.6, "centre_eV": -4.07, "lower_mark_eV": -9.0, "upper_mark_eV": -0.7}, "Ga 4s": {"electrons_per_atom": 1.4, "centre_eV": -5.19, "lower_mark_eV": -9.7, "upper_mark_eV": -1.1}, "Ga 4p": {"electrons_per_atom": 1.8, "centre_eV": -4.29, "lower_mark_eV": -9.3, "upper_mark_eV": -0.7}, "Sn 5s": {"electrons_per_atom": 1.6, "centre_eV": -6.45, "lower_mark_eV": -9.7, "upper_mark_eV": -1.9}, "Sn 5p": {"electrons_per_atom": 2.3, "centre_eV": -3.19, "lower_mark_eV": -7.8, "upper_mark_eV": -0.5}}, "states_at_the_fermi_level_per_eV_per_atom": 0.5, "mean_states_per_eV_per_atom_in_ranges_from_the_fermi_level": {"−1.5 to 0 eV": 0.46, "−0.3 to 0 eV": 0.5, "0 to 0.3 eV": 0.48, "0 to 1.5 eV": 0.49}, "shares_at_the_fermi_level_percent": {"Sn 5p": 45, "In 5p": 22, "In 5s": 13, "Sn 5s": 8, "Ga 4p": 5, "Ga 4s": 3, "the rest": 3}, "states_at_the_fermi_level_per_eV_per_atom_of_its_element": {"In 5s": 0.17, "In 5p": 0.28, "Ga 4s": 0.13, "Ga 4p": 0.28, "Sn 5s": 0.085, "Sn 5p": 0.45}}, "structure": {"cell": {"a": 4.835, "b": 4.939, "c": 21.788}, "sites": [["In", "4k", 0, 0, 0.1918], ["In", "4k", 0, 0, 0.3968], ["Ga", "2a", 0, 0, 0], ["Sn", "2c", 0.5, 0, 0.5], ["Sn", "4l", 0, 0.5, 0.0855], ["Sn", "4l", 0, 0.5, 0.2945]], "relaxed_in": "r²SCAN", "starting_structure": "a calculated one from the Alexandria database"}, "ground_state": {"method": "r²SCAN", "program": "our DFT code", "energy_above_hull_meV_per_atom": 135, "magnetic_order": "none"}, "notes_on_the_results": {"notes": ["Within 1.5 eV of the Fermi level the density of states, per eV and atom and averaged over about 0.1 eV, is highest (0.55) at +1.10 eV. Within 1.5 eV of the Fermi level it is lowest (0.42) at +0.40 eV."]}, "run_times": {"this_property": ["Our DFT code, r²SCAN single point with density of states (10 atoms, 300 k-points, 1,083-point k-mesh for the density of states): 30 s on 16 vCPUs (AMD EPYC)."]}}